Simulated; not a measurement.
{"formula": "Ba4GaO", "space_group": "Pmn2_1", "property": "orbital make-up of the electronic states", "method": {"name": "r²SCAN, with Löwdin's projections of the states", "program": "our DFT code", "known_error": "In our tests on 61 crystals, our DFT code and VASP agreed within 0.05 eV on a centre and 1 point on a share nine times in ten, but another choice of orbitals often changes a share by 10 to 60% of itself, and typically moves a centre by 0.1 eV, or by 0.3 for an early metal's d and 0.7 for a metal's p."}, "notes": ["Our DFT code projects the states on free atoms' orbitals, made orthogonal by Löwdin's method, and our own script averages over energy, so counts and shares are approximate.", "A shell's centre is the mean energy of the middle 80% of its filled states, over all its element's atoms, and its marks are the means around their 10% and 90% points. Its count includes its share of the bonds, so a formally empty shell has one too.", "What a shell has below the lowest energy that is counted, as in the 2s bands of N, O and F, is left out, so its count can be short.", "Energies are from the Fermi level, and states are counted down to −12 eV, or −17 for Ba 5p and Ga 4s. A shell may have gaps between its marks, so its centre is a mean and needn't be a level. Weight in a distant band can pull a mark far out, and the centre too.", "Densities of states are of both spins, and are converged to about 5%, except beside narrow peaks and in dips. Those at the Fermi level are averaged over about 0.1 eV, so beside a steep edge they take in its tail.", "The rest of the states lies in shells that aren't named, such as most elements' outer s, or in no orbital, as between the atoms. Most metals' empty p shells aren't projected on, so their neighbours' counts and shares take in part of that weight.", "The empty d shell of Ba is projected on for the shares, and not for the counts.", "The d shell of Ba is wide enough to take in part of the neighbours' states, so its weight at the Fermi level can be too high.", "These states are calculated without spin–orbit coupling, which would split Ba 5p.", "The remaining notes are on the crystal's structure and ground state.", "r²SCAN can give a metal moments that are too large, or that the real one lacks, and can choose the wrong order."], "caution": "The crystal's structure or ground state is in some doubt; see the notes after the results.", "values": {"filled_shells": {"Ba 5p": {"electrons_per_atom": 5.9, "centre_eV": -14.23, "lower_mark_eV": -14.7, "upper_mark_eV": -13.7}, "Ga 4s": {"electrons_per_atom": 1.7, "centre_eV": -5.3, "lower_mark_eV": -5.4, "upper_mark_eV": -4.4}, "Ga 4p": {"electrons_per_atom": 3.3, "centre_eV": -0.58, "lower_mark_eV": -1.2, "upper_mark_eV": -0.2}, "O 2p": {"electrons_per_atom": 5.3, "centre_eV": -3.7, "lower_mark_eV": -4.1, "upper_mark_eV": -3.5}}, "states_at_the_fermi_level_per_eV_per_atom": 0.56, "mean_states_per_eV_per_atom_in_ranges_from_the_fermi_level": {"−1.5 to 0 eV": 0.73, "−0.3 to 0 eV": 0.78, "0 to 0.3 eV": 0.53, "0 to 1.5 eV": 0.8}, "shares_at_the_fermi_level_percent": {"Ba 5d": 54, "Ga 4p": 32, "O 2p": 1, "Ga 4s": 1, "the rest": 13}, "states_at_the_fermi_level_per_eV_per_atom_of_its_element": {"Ba 5d": 0.45, "Ga 4s": 0.02, "Ga 4p": 1.08, "O 2p": 0.027}}, "structure": {"cell": {"a": 10.874, "b": 7.765, "c": 5.75}, "sites": [["Ba", "2a", 0, 0.1125, 0], ["Ba", "2a", 0, 0.7907, 0.4953], ["Ba", "4b", 0.1851, 0.3136, 0.4969], ["Ga", "2a", 0, 0.5296, 0.9952], ["O", "2a", 0, 0.114, 0.4832]], "relaxed_in": "r²SCAN", "starting_structure": "a calculated one from the Alexandria database"}, "ground_state": {"method": "r²SCAN", "program": "our DFT code", "energy_above_hull_meV_per_atom": 39, "magnetic_order": "ferromagnetic", "kind_of_order_is_decided_in_this_method": false}, "notes_on_the_results": {"notes": ["Within 1.5 eV of the Fermi level the density of states, per eV and atom and averaged over about 0.1 eV, is highest (1.25) at −0.35 eV. It stays above half of that from −0.72 to −0.12 eV. Within 1.5 eV of the Fermi level it is lowest (0.18) at the lower end of that range.", "The remaining notes are on the crystal's structure and ground state.", "The magnetic order is undecided, since the lowest states are too close to rank with confidence."]}, "run_times": {"this_property": ["Our DFT code, r²SCAN single point with density of states, 4 runs (12 atoms, 648-point k-mesh for the density of states, spin-polarised): from 3.6 min (120 k-points) to 5.6 min (350 k-points) on 16 vCPUs (AMD EPYC), summing to 19 min.", "Of these, the runs added for the analysis of the shells (methods run: r²SCAN) used 2.5 vCPU-hours.", "Of these, the runs added for the analysis of the Fermi level (methods run: r²SCAN) used 2.5 vCPU-hours.", "A calculation may also rest on runs that weren't added for it."]}}